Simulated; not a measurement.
{"material": "amorphous N₃₄H₃₃Si₃₃ at 2.210 g/cm³", "family": "covalent amorphous films", "design": {"base": "Si", "second": "H", "second_percent": 33, "third": "N", "third_percent": 34, "fourth": null, "fourth_percent": 0, "packing": 86}, "nominal_atomic_percent": {"H": 33.0, "N": 34.0, "Si": 33.0}, "method": "One cell of this glass, which learned potentials quenched from the melt and DFT then relaxed. One cell's values scatter about the glass's. Springs hindered gas molecules from forming while it was hot, and where there is Si they also hinder any O from bonding to C or H. The density is an input. So fast a quench leaves far more dangling bonds than a real film has, and the composition may really crystallise or unmix. VASP then calculated the cells in r²SCAN+rVV10 at one k-point, without spin. A cell counts as relaxed if no force is over 0.15 eV/Å. A learned potential proposes how the ions follow a strain or a field, and directions in which it slides are pinned. That can leave one cell's modulus a fifth too high. The moduli are Voigt's averages, an upper bound. Neighbours are counted within 0.4 Å of the sum of their covalent radii but not across four-membered rings, and their means are over the atoms other than hydrogen. The mean bond length averages each kind of bond's median, and leaves out bonds to hydrogen. The formation energy is from the elements' crystals and molecules, whose runs had their own cutoff and k-meshes, with no correction. The electrons' responses are plain r²SCAN's. The spectrum is of independent electrons on a finer mesh, with the empty bands raised by HSE06's shift. The index is at 633 nm, from ε∞ in a finite field, with that spectrum's dispersion. A defect's absorption can pull a cell's index below √ε∞.", "check_against_measurements": {"summary": "Against measurements on deposited films, at their measured densities, this method's mean error, and its root-mean-square error in a change, were: Young's modulus 15% high and 31% (9 cases, and 4 with no value); index 31% high and 76% (10 cases, and 7 with no value); dielectric constant κ 4% low and 23% (13 cases, and 1 with no value). Over amorphous materials of all sorts, they were 1% high and 2% for 50 bond lengths, and 1% high and 13% for 53 coordination numbers. The index did no better than predicting no change. No formation energy or thermal conductivity was compared.", "properties": {"Young's modulus": {"bar": "missed, with an error in a change of 31%, against a bar of 22% and 143% for predicting no change", "least_change_taken_as_resolved": "37%"}, "dielectric constant κ": {"bar": "missed, with an error in a change of 23%, against a bar of 15% and 40% for predicting no change", "least_change_taken_as_resolved": "27%"}, "mean bond length": {"bar": "missed, with an error in a change of 2.7% among films, against a bar of 2% and 22% for predicting no change", "least_change_taken_as_resolved": "4%"}, "mean coordination number": {"bar": "missed, with an error in a change of 13% (15% among films), against a bar of 10% and 69% for predicting no change", "least_change_taken_as_resolved": "17%"}}, "failed": {"refractive index": "an error in a change of 76%, against a bar of 3.5% and 18% for predicting no change"}}, "atoms_in_the_cell": {"H": 43, "N": 45, "Si": 43}, "density_g_per_cm3": 2.21, "youngs_modulus_gpa": 96.596, "mean_coordination": 3.489, "mean_bond_length_angstrom": 1.748, "formation_energy_ev_per_atom": -0.669, "pressure_gpa": 2.345, "static_dielectric_constant": 5.879, "refractive_index": 1.882, "bulk_modulus_gpa": 68.76, "shear_modulus_gpa": 38.154, "electronic_dielectric_constant": 3.441, "hse06_gap_between_levels_at_gamma_ev": 4.423, "failures": [], "structure_from_the_learned_potential": {"cubic_cell_side_angstrom": 11.223, "positions_angstrom": {"H": [[9.948, 3.185, 10.425], [3.272, 10.038, 2.438], [3.141, 7.364, 5.664], [9.788, 0.168, 5.79], [0.719, 1.174, 6.226], [2.34, 2.561, 7.292], [7.232, 1.641, 0.928], [2.666, 8.643, 7.33], [6.8, 6.179, 6.298], [5.761, 1.906, 10.146], [9.545, 10.036, 1.189], [1.601, 5.858, 4.626], [1.731, 6.606, 0.955], [7.406, 1.941, 10.379], [7.446, 9.995, 2.6], [8.952, 4.005, 8.604], [9.978, 2.51, 6.798], [5.104, 6.536, 3.986], [2.435, 0.154, 4.798], [10.983, 0.937, 0.064], [0.972, 7.342, 2.743], [8.987, 2.557, 2.02], [7.715, 8.525, 0.801], [0.287, 10.377, 5.185], [8.032, 4.889, 1.239], [8.192, 7.613, 4.745], [1.859, 2.255, 5.224], [2.38, 2.911, 1.823], [4.836, 10.537, 5.245], [5.845, 8.604, 4.258], [0.943, 4.568, 2.87], [1.719, 8.789, 4.448], [6.507, 7.167, 11.103], [9.914, 6.356, 3.579], [8.725, 4.439, 3.208], [10.487, 4.759, 6.728], [9.173, 5.135, 5.353], [0.398, 10.459, 10.481], [7.294, 5.971, 3.339], [5.428, 10.374, 0.273], [10.858, 4.611, 0.851], [3.39, 6.919, 2.38], [9.886, 7.857, 1.406]], "N": [[10.068, 6.986, 8.137], [10.227, 8.898, 3.626], [9.416, 0.313, 3.205], [7.082, 7.642, 8.712], [10.649, 7.49, 5.817], [8.927, 9.433, 7.31], [9.284, 9.249, 10.088], [7.983, 0.948, 7.385], [3.782, 4.26, 0.204], [5.162, 0.771, 7.744], [2.293, 0.573, 0.765], [6.676, 1.99, 9.663], [5.373, 3.543, 7.763], [4.636, 10.818, 11.051], [0.197, 5.212, 9.612], [6.858, 10.251, 9.008], [3.733, 1.895, 10.01], [0.718, 10.004, 2.269], [4.682, 2.0, 1.461], [5.598, 5.75, 1.496], [8.914, 6.559, 10.631], [10.46, 2.941, 4.21], [4.974, 2.593, 5.174], [3.882, 4.405, 3.146], [3.089, 1.885, 7.235], [2.459, 6.874, 9.686], [4.554, 8.578, 9.551], [2.473, 9.064, 0.166], [7.888, 2.929, 5.312], [6.625, 1.08, 3.416], [3.574, 4.799, 5.996], [5.724, 8.679, 6.845], [0.102, 7.823, 10.551], [2.807, 10.67, 8.94], [7.478, 10.403, 5.163], [0.349, 2.051, 2.202], [2.111, 2.903, 4.486], [1.316, 2.953, 10.806], [8.134, 3.726, 8.07], [2.863, 4.355, 8.77], [6.539, 3.47, 2.879], [0.285, 9.365, 8.145], [6.502, 4.923, 10.066], [1.375, 6.072, 7.203], [4.756, 6.296, 8.016]], "Si": [[3.583, 0.927, 8.577], [10.338, 8.457, 7.242], [9.104, 3.938, 4.52], [2.9, 3.397, 10.208], [0.93, 1.609, 0.655], [10.915, 6.134, 6.89], [8.584, 10.849, 6.386], [7.302, 6.476, 10.105], [4.154, 6.897, 9.57], [5.78, 9.036, 8.532], [8.197, 9.163, 8.814], [1.893, 9.854, 7.654], [2.181, 10.226, 1.458], [9.033, 8.133, 0.266], [11.159, 3.976, 10.775], [9.994, 1.893, 2.867], [1.694, 5.62, 8.815], [7.756, 11.056, 3.581], [10.225, 10.184, 2.493], [4.152, 4.733, 7.618], [2.415, 6.096, 5.829], [0.786, 3.223, 3.443], [9.627, 7.533, 4.422], [5.939, 9.576, 5.357], [6.512, 2.555, 4.358], [3.636, 3.666, 4.678], [10.391, 6.593, 9.75], [1.706, 7.555, 11.067], [5.045, 5.414, 11.113], [6.992, 5.018, 2.264], [6.301, 2.004, 2.009], [11.004, 9.348, 9.803], [0.723, 8.649, 3.378], [3.874, 1.034, 0.299], [3.536, 9.757, 10.24], [1.385, 11.138, 5.808], [8.518, 2.522, 6.878], [6.65, 3.694, 8.891], [4.747, 2.192, 6.827], [6.695, 0.624, 8.427], [4.462, 6.0, 2.782], [6.121, 7.04, 7.258], [3.717, 3.443, 1.729]]}}, "structure_relaxed_by_dft": {"cubic_cell_side_angstrom": 11.223, "positions_angstrom": {"H": [[10.033, 3.066, 10.336], [3.286, 9.943, 2.567], [3.213, 7.472, 5.712], [10.014, 10.929, 5.766], [0.873, 1.327, 6.291], [2.573, 2.221, 7.413], [7.216, 1.584, 0.873], [2.445, 8.689, 7.421], [6.479, 6.627, 6.164], [5.826, 1.789, 9.983], [9.628, 10.042, 1.21], [1.613, 5.988, 4.687], [1.473, 6.551, 1.026], [7.454, 1.959, 10.305], [7.522, 9.968, 2.647], [8.954, 4.017, 8.559], [10.101, 2.76, 6.671], [4.877, 6.772, 3.854], [2.66, 0.121, 5.049], [11.033, 0.89, 0.082], [1.086, 7.415, 2.916], [9.004, 2.554, 1.954], [7.618, 8.254, 0.94], [0.412, 10.671, 5.046], [8.098, 5.058, 1.405], [8.148, 7.617, 4.735], [1.892, 2.275, 5.168], [2.404, 2.941, 1.782], [4.879, 10.644, 5.001], [5.965, 8.59, 4.426], [0.988, 4.617, 2.819], [1.63, 8.865, 4.709], [6.524, 7.058, 11.023], [9.89, 6.328, 3.623], [8.656, 4.545, 3.302], [10.74, 4.75, 6.449], [9.133, 5.076, 5.49], [0.1, 10.414, 10.607], [7.069, 5.937, 3.502], [5.486, 10.408, 11.089], [10.881, 4.491, 0.82], [3.287, 6.863, 2.043], [9.886, 7.843, 1.362]], "N": [[10.063, 6.825, 8.111], [10.219, 8.891, 3.647], [9.447, 0.344, 3.225], [7.106, 7.487, 8.661], [10.61, 7.496, 5.834], [8.726, 9.268, 7.334], [9.051, 9.085, 10.119], [8.529, 0.878, 7.5], [3.845, 4.225, 0.129], [5.889, 0.893, 7.112], [2.331, 0.521, 0.852], [6.754, 1.977, 9.559], [5.348, 3.555, 7.73], [4.517, 10.667, 0.011], [0.244, 5.154, 9.609], [6.774, 10.353, 8.995], [3.813, 1.763, 10.0], [0.751, 10.043, 2.423], [4.69, 1.998, 1.474], [5.597, 5.764, 1.468], [8.903, 6.403, 10.625], [10.454, 3.034, 4.123], [4.958, 2.692, 5.11], [3.883, 4.47, 3.097], [3.339, 1.562, 7.285], [2.464, 6.825, 9.81], [4.441, 8.712, 9.471], [2.361, 8.977, 0.31], [7.924, 2.835, 5.293], [6.636, 1.065, 3.395], [3.583, 4.866, 5.973], [5.537, 8.982, 6.931], [0.029, 7.775, 10.496], [2.39, 10.65, 9.176], [7.54, 10.476, 5.205], [0.38, 2.072, 2.185], [2.122, 2.967, 4.462], [1.394, 2.872, 10.774], [8.156, 3.693, 8.016], [2.88, 4.303, 8.73], [6.572, 3.45, 2.844], [0.023, 9.366, 8.194], [6.478, 4.85, 10.022], [1.448, 6.161, 7.255], [4.637, 6.382, 8.014]], "Si": [[3.638, 0.559, 8.675], [10.156, 8.355, 7.298], [9.077, 3.945, 4.558], [2.981, 3.297, 10.139], [0.989, 1.563, 0.665], [11.006, 6.125, 6.844], [8.728, 10.724, 6.414], [7.309, 6.382, 9.979], [4.156, 7.025, 9.571], [5.177, 9.911, 8.376], [7.898, 9.055, 8.828], [1.632, 9.869, 7.802], [2.207, 10.183, 1.584], [8.909, 7.959, 0.28], [11.219, 3.884, 10.734], [10.011, 1.921, 2.832], [1.743, 5.604, 8.849], [7.79, 11.07, 3.609], [10.256, 10.195, 2.537], [4.17, 4.773, 7.595], [2.481, 6.203, 5.873], [0.81, 3.275, 3.402], [9.588, 7.533, 4.435], [5.947, 9.712, 5.398], [6.506, 2.534, 4.348], [3.649, 3.747, 4.649], [10.373, 6.492, 9.736], [1.589, 7.497, 11.129], [5.088, 5.433, 11.061], [6.945, 5.054, 2.322], [6.319, 1.978, 1.983], [10.761, 9.305, 9.86], [0.734, 8.705, 3.551], [3.904, 0.975, 0.342], [3.354, 9.697, 10.345], [1.465, 0.012, 5.913], [8.665, 2.494, 6.853], [6.65, 3.657, 8.811], [4.9, 2.135, 6.754], [7.015, 0.67, 8.273], [4.373, 6.076, 2.656], [5.951, 7.335, 7.347], [3.752, 3.463, 1.692]]}}, "run_times": ["melt and quenches on learned NEPs in LAMMPS, and an anneal on PET-MAD-S 1.6, 6 runs (129 to 131 atoms): 5,701 to 7,152 s each on 4 vCPUs (AMD EPYC).", "r²SCAN+rVV10 relaxation in VASP, 6 runs (129 to 131 atoms): 1,120 to 1,937 s each on 16 vCPUs (AMD EPYC).", "r²SCAN response to a field in VASP, 4 runs (129 to 131 atoms): 1,012 to 2,135 s each on 16 vCPUs (AMD EPYC).", "r²SCAN+rVV10 force constants in VASP, 3 runs (129 to 131 atoms): 643 to 1,249 s each on 16 vCPUs (AMD EPYC, Intel Xeon).", "r²SCAN+rVV10 elastic constants in VASP, 6 runs (129 to 131 atoms): 1,106 to 1,511 s each on 16 vCPUs (AMD EPYC).", "HSE06 levels in VASP, 4 runs (129 to 131 atoms): 97 to 163 s each on 16 vCPUs (AMD EPYC, Intel Xeon).", "r²SCAN optical spectrum in VASP, 4 runs (129 to 131 atoms): 473 to 687 s each on 16 vCPUs (AMD EPYC).", "r²SCAN+rVV10 force constants in VASP, with no result: 465 s on 16 vCPUs (AMD EPYC)."]}